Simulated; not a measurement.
{"series": "SiHI* → SiI* + H*, on the clean faces of conductors", "what_changes": "the face", "about": "These values are gathered from the members' own records, and the series may have further members that aren't given here. A pair of members is compared in the methods that have both. The methods disagree on it if two put it in opposite orders, each by more than any stated margin, and it's otherwise too close to tell if one is within that margin. Signs are counted likewise. A percentage is null where the mean size is within the margin. Agreement between methods doesn't show that they're right.", "quantities": [{"quantity": "the reaction's energy, in eV", "methods_and_checks": ["Plane-wave PAW DFT. rev-vdW-DF2 made the structures and vibrations, from starts that learned potentials proposed, and r²SCAN+rVV10, optB88-vdW and RPBE are single points on those structures. optB88-vdW is close kin to rev-vdW-DF2, so their agreement shows little, and RPBE has no dispersion, so it binds large fragments too weakly. A star marks what is adsorbed. Each fragment is alone in its cell on a clean face, where a film that grows is crowded and rough. Energies are electronic, with no zero-point energy unless they say so. Against 9 binding energies of H, O and small molecules on Ru, Rh and Ir, derived from measurements, the mean absolute error was 0.33 eV (29% of the mean size) in rev-vdW-DF2, 0.49 (43%) in r²SCAN+rVV10, 0.33 (29%) in optB88-vdW and 0.29 (25%) in RPBE. In rev-vdW-DF2, all of them were too strong. RPBE's error is mostly that of NH₃ and two alkanes, which it binds too weakly or not at all. In rev-vdW-DF2, 7 differences between them of over 0.2 eV (0.61 on average) were 25% off, and 100% had the right sign. So rev-vdW-DF2 missed our pass mark (0.2 eV and 25%, with differences under 50% off and 85% right in sign). Trends between faces are barely tested. No measured case had a halogen, a precursor or a large ligand, or was on Mo or a compound."], "members": [{"member": "C49-TiSi₂(021)", "rev-vdW-DF2": -0.48, "r²SCAN+rVV10": -0.5, "optB88-vdW": -0.37, "RPBE": -0.46}, {"member": "C54-TiSi₂(111)", "rev-vdW-DF2": 0.0, "r²SCAN+rVV10": 0.07, "optB88-vdW": 0.1, "RPBE": 0.17}, {"member": "C54-TiSi₂(131)", "rev-vdW-DF2": -0.04, "r²SCAN+rVV10": 0.06, "optB88-vdW": -0.04, "RPBE": -0.02}, {"member": "CoSi(100)", "rev-vdW-DF2": 0.0, "r²SCAN+rVV10": 0.03, "optB88-vdW": -0.03, "RPBE": -0.02}, {"member": "CoSi₂(110)", "rev-vdW-DF2": -0.37, "r²SCAN+rVV10": -0.59, "optB88-vdW": -0.26, "RPBE": -0.64}, {"member": "CoSi₂(111)", "rev-vdW-DF2": -0.14, "r²SCAN+rVV10": -0.4, "optB88-vdW": 0.02, "RPBE": -0.33}, {"member": "CsCl-type RuSi(110)", "rev-vdW-DF2": 0.0, "r²SCAN+rVV10": -0.03, "optB88-vdW": 0.08, "RPBE": -0.03}, {"member": "Cu(111)", "rev-vdW-DF2": 0.06, "r²SCAN+rVV10": 0.02, "optB88-vdW": 0.11, "RPBE": -0.12}, {"member": "HfSi(210)", "rev-vdW-DF2": 0.26, "r²SCAN+rVV10": 0.3, "optB88-vdW": 0.24, "RPBE": 0.24}, {"member": "IrSi(011)", "rev-vdW-DF2": 0.13, "r²SCAN+rVV10": 0.17, "optB88-vdW": 0.17, "RPBE": 0.21}, {"member": "MnP-type RhSi(011)", "rev-vdW-DF2": 0.15, "r²SCAN+rVV10": 0.16, "optB88-vdW": 0.11, "RPBE": -0.13}, {"member": "Mo(321)", "rev-vdW-DF2": -0.46, "r²SCAN+rVV10": -0.5, "optB88-vdW": -0.47, "RPBE": -0.46}, {"member": "Mo₃Si(110)", "rev-vdW-DF2": 0.24, "r²SCAN+rVV10": 0.15, "optB88-vdW": 0.33, "RPBE": 0.08}, {"member": "Mo₅Si₃(110)", "rev-vdW-DF2": -0.25, "r²SCAN+rVV10": -0.31, "optB88-vdW": -0.2, "RPBE": -0.29}, {"member": "NbSi₂(10-12)", "note": "SiI* has a pose 0.26 eV lower in rev-vdW-DF2 that counts as broken, though its Si–I distance is only 3.29 Å, so its energy depends on where a bond is taken to end.", "rev-vdW-DF2": -0.45, "r²SCAN+rVV10": -0.53, "optB88-vdW": -0.45, "RPBE": -0.45}, {"member": "NiSi(010)", "rev-vdW-DF2": -0.27, "r²SCAN+rVV10": -0.28, "optB88-vdW": -0.24, "RPBE": -0.45}, {"member": "NiSi(111)", "rev-vdW-DF2": -0.84, "r²SCAN+rVV10": -1.06, "optB88-vdW": -0.74, "RPBE": -0.85}, {"member": "NiSi₂(111)", "rev-vdW-DF2": -0.21, "r²SCAN+rVV10": -0.22, "optB88-vdW": -0.23, "RPBE": -0.18}, {"member": "PtSi(011)", "rev-vdW-DF2": -0.49, "r²SCAN+rVV10": -0.61, "optB88-vdW": -0.45, "RPBE": -0.52}, {"member": "TaSi₂(10-12)", "rev-vdW-DF2": -0.29, "r²SCAN+rVV10": -0.36, "optB88-vdW": -0.29, "RPBE": -0.27}, {"member": "TiSi(210)", "rev-vdW-DF2": 0.26, "r²SCAN+rVV10": 0.3, "optB88-vdW": 0.28, "RPBE": 0.29}, {"member": "Ti₅Si₃(0001)", "note": "SiHI* has no spin in r²SCAN+rVV10, which would make the slab a stronger magnet. Its energy includes rev-vdW-DF2's change with spin less the clean slab's, of -0.01 eV. SiHI* had the program's warning on its electronic state: unconfirmed state. H* has no spin in r²SCAN+rVV10, which would make the slab a stronger magnet. Its energy includes rev-vdW-DF2's change with spin less the clean slab's, of -0.03 eV. H* had the program's warning on its electronic state: changed order, unconfirmed state. SiI* has no spin in r²SCAN+rVV10, which would make the slab a stronger magnet. Its energy includes rev-vdW-DF2's change with spin less the clean slab's, of -0.01 eV. SiI* had the program's warning on its electronic state: unconfirmed state.", "rev-vdW-DF2": -0.58, "r²SCAN+rVV10": -0.6, "optB88-vdW": -0.54, "RPBE": -0.52}, {"member": "ZrSi₂(021)", "rev-vdW-DF2": -0.63, "r²SCAN+rVV10": -0.67, "optB88-vdW": -0.54, "RPBE": -0.66}, {"member": "hexagonal MoSi₂(10-11)", "note": "SiHI* moves an atom of the slab by 0.79 Å, so it doesn't simply lie on the face as that was cut.", "rev-vdW-DF2": -0.44, "r²SCAN+rVV10": -0.52, "optB88-vdW": -0.34, "RPBE": -0.59}, {"member": "tetragonal MoSi₂(110)", "rev-vdW-DF2": -0.14, "r²SCAN+rVV10": -0.15, "optB88-vdW": -0.13, "RPBE": -0.13}, {"member": "tetragonal MoSi₂(112)", "note": "SiI* moves distant atoms of the slab by up to 0.43 Å, so its energy may include a change of the face itself.", "rev-vdW-DF2": -0.18, "r²SCAN+rVV10": -0.2, "optB88-vdW": -0.1, "RPBE": -0.25}, {"member": "tetragonal WSi₂(112)", "rev-vdW-DF2": -0.2, "r²SCAN+rVV10": -0.23, "optB88-vdW": -0.19, "RPBE": -0.27}, {"member": "δ-Ni₂Si(100)", "note": "SiI* is 0.16 eV higher in rev-vdW-DF2 in the lowest pose found with no bond past the usual limit.", "rev-vdW-DF2": 0.11, "r²SCAN+rVV10": 0.16, "optB88-vdW": 0.16, "RPBE": 0.16}], "agreement": {"margin": 0.05, "all methods but RPBE": {"on_each_member's_sign": {"agree": 22, "disagree": 0, "too_close_to_tell": 6}, "on_each_pair's_order": {"agree": 313, "disagree": 14, "too_close_to_tell": 51}}, "all methods": {"on_each_member's_sign": {"agree": 21, "disagree": 2, "too_close_to_tell": 5}, "on_each_pair's_order": {"agree": 295, "disagree": 34, "too_close_to_tell": 49}}, "r²SCAN+rVV10 against rev-vdW-DF2": {"on_each_member's_sign": {"agree": 23, "disagree": 0, "too_close_to_tell": 5}, "on_each_pair's_order": {"agree": 323, "disagree": 8, "too_close_to_tell": 47}, "mean_difference": -0.0389, "mean_absolute_difference_as_percent_of_the_mean_size": 24.1, "mean_absolute_difference_in_changes_between_members_as_percent_of_their_mean_size": 27.3}, "optB88-vdW against rev-vdW-DF2": {"on_each_member's_sign": {"agree": 23, "disagree": 0, "too_close_to_tell": 5}, "on_each_pair's_order": {"agree": 330, "disagree": 1, "too_close_to_tell": 47}, "mean_difference": 0.0443, "mean_absolute_difference_as_percent_of_the_mean_size": 19.3, "mean_absolute_difference_in_changes_between_members_as_percent_of_their_mean_size": 17.6}, "RPBE against rev-vdW-DF2": {"on_each_member's_sign": {"agree": 22, "disagree": 2, "too_close_to_tell": 4}, "on_each_pair's_order": {"agree": 305, "disagree": 20, "too_close_to_tell": 53}, "mean_difference": -0.0443, "mean_absolute_difference_as_percent_of_the_mean_size": 28.9, "mean_absolute_difference_in_changes_between_members_as_percent_of_their_mean_size": 34.6}}}, {"quantity": "the barrier, as the rise from the reactants to the highest of them, the top and the products, in eV", "methods_and_checks": ["Plane-wave PAW DFT. rev-vdW-DF2 made the structures and vibrations, from starts that learned potentials proposed, and r²SCAN+rVV10, optB88-vdW and RPBE are single points on those structures. optB88-vdW is close kin to rev-vdW-DF2, so their agreement shows little, and RPBE has no dispersion, so it binds large fragments too weakly. A star marks what is adsorbed. Each fragment is alone in its cell on a clean face, where a film that grows is crowded and rough. Energies are electronic, with no zero-point energy unless they say so. Against 15 barriers of small molecules on Ru, Rh, Ir and NiAl, derived from measurements (three are those of functionals that match molecular beams, one of them RPBE), the mean absolute error was 0.41 eV (46% of the mean size) in rev-vdW-DF2, 0.50 (55%) in r²SCAN+rVV10, 0.35 (39%) in optB88-vdW and 0.16 (18%) in RPBE. On average rev-vdW-DF2 put the 7 from the gas 0.56 eV (77%) too low, the 5 splittings on the surface 0.29 eV (31%) too low and the 3 recombinations 0.28 eV (22%) too high. In rev-vdW-DF2, 29 differences between them of over 0.2 eV (0.87 on average) were 58% off, and 86% had the right sign. So rev-vdW-DF2 missed our pass mark (0.2 eV and 25%, with differences under 50% off and 85% right in sign). RPBE met it. Trends between faces are barely tested. No measured case had a halogen, a precursor or a large ligand, or was on Mo or a silicide."], "members": [{"member": "C49-TiSi₂(021)", "rev-vdW-DF2": 0.24, "r²SCAN+rVV10": 0.36, "optB88-vdW": 0.36, "RPBE": 0.29}, {"member": "C54-TiSi₂(111)", "rev-vdW-DF2": 0.51, "r²SCAN+rVV10": 0.53, "optB88-vdW": 0.57, "RPBE": 0.52}, {"member": "C54-TiSi₂(131)", "rev-vdW-DF2": 0.35, "r²SCAN+rVV10": 0.42, "optB88-vdW": 0.39, "RPBE": 0.36}, {"member": "CoSi(100)", "rev-vdW-DF2": 0.09, "r²SCAN+rVV10": 0.15, "optB88-vdW": 0.09, "RPBE": 0.08}, {"member": "CoSi₂(110)", "rev-vdW-DF2": 0.29, "r²SCAN+rVV10": 0.19, "optB88-vdW": 0.3, "RPBE": 0.0}, {"member": "CoSi₂(111)", "rev-vdW-DF2": 0.73, "r²SCAN+rVV10": 0.85, "optB88-vdW": 0.75, "RPBE": 0.86}, {"member": "CsCl-type RuSi(110)", "r²SCAN+rVV10": 0.34, "optB88-vdW": 0.42}, {"member": "Cu(111)", "rev-vdW-DF2": 0.41, "r²SCAN+rVV10": 0.42, "optB88-vdW": 0.46, "RPBE": 0.22}, {"member": "HfSi(210)", "rev-vdW-DF2": 0.51, "r²SCAN+rVV10": 0.59, "optB88-vdW": 0.5, "RPBE": 0.48}, {"member": "IrSi(011)", "note": "On a rigid slab the saddle has no imaginary mode, so its lowest one is left out of the rates.", "rev-vdW-DF2": 0.44, "r²SCAN+rVV10": 0.5, "optB88-vdW": 0.43, "RPBE": 0.38}, {"member": "MnP-type RhSi(011)", "rev-vdW-DF2": 0.3, "r²SCAN+rVV10": 0.41, "optB88-vdW": 0.3, "RPBE": 0.41}, {"member": "Mo(321)", "rev-vdW-DF2": 0.02, "r²SCAN+rVV10": 0.03, "optB88-vdW": 0.04, "RPBE": 0.05}, {"member": "Mo₃Si(110)", "rev-vdW-DF2": 0.24, "r²SCAN+rVV10": 0.15, "optB88-vdW": 0.33, "RPBE": 0.08}, {"member": "Mo₅Si₃(110)", "rev-vdW-DF2": 0.56, "r²SCAN+rVV10": 0.44, "optB88-vdW": 0.63, "RPBE": 0.33}, {"member": "NbSi₂(10-12)", "note": "SiI* has a pose 0.26 eV lower in rev-vdW-DF2 that counts as broken, though its Si–I distance is only 3.29 Å, so its energy depends on where a bond is taken to end.", "rev-vdW-DF2": 0.02, "r²SCAN+rVV10": 0.03, "optB88-vdW": 0.04, "RPBE": 0.02}, {"member": "NiSi(010)", "rev-vdW-DF2": 0.4, "r²SCAN+rVV10": 0.52, "optB88-vdW": 0.47, "RPBE": 0.23}, {"member": "NiSi(111)", "note": "On a rigid slab the saddle has no imaginary mode, so its lowest one is left out of the rates.", "rev-vdW-DF2": 0.5, "r²SCAN+rVV10": 0.57, "optB88-vdW": 0.57, "RPBE": 0.45}, {"member": "NiSi₂(111)", "rev-vdW-DF2": 0.3, "r²SCAN+rVV10": 0.33, "optB88-vdW": 0.33, "RPBE": 0.23}, {"member": "PtSi(011)", "rev-vdW-DF2": 0.37, "r²SCAN+rVV10": 0.39, "optB88-vdW": 0.43, "RPBE": 0.45}, {"member": "TaSi₂(10-12)", "rev-vdW-DF2": 0.02, "r²SCAN+rVV10": 0.02, "optB88-vdW": 0.03, "RPBE": 0.02}, {"member": "TiSi(210)", "rev-vdW-DF2": 0.44, "r²SCAN+rVV10": 0.5, "optB88-vdW": 0.47, "RPBE": 0.44}, {"member": "Ti₅Si₃(0001)", "note": "SiHI* has no spin in r²SCAN+rVV10, which would make the slab a stronger magnet. Its energy includes rev-vdW-DF2's change with spin less the clean slab's, of -0.01 eV. SiHI* had the program's warning on its electronic state: unconfirmed state. H* has no spin in r²SCAN+rVV10, which would make the slab a stronger magnet. Its energy includes rev-vdW-DF2's change with spin less the clean slab's, of -0.03 eV. H* had the program's warning on its electronic state: changed order, unconfirmed state. SiI* has no spin in r²SCAN+rVV10, which would make the slab a stronger magnet. Its energy includes rev-vdW-DF2's change with spin less the clean slab's, of -0.01 eV. SiI* had the program's warning on its electronic state: unconfirmed state. The top has no spin in r²SCAN+rVV10, which would make the slab a stronger magnet. Its energy includes rev-vdW-DF2's change with spin less the clean slab's, of 0.00 eV. The top had the program's warning on its electronic state: unconfirmed state.", "rev-vdW-DF2": 0.88, "r²SCAN+rVV10": 0.98, "optB88-vdW": 0.91, "RPBE": 0.98}, {"member": "ZrSi₂(021)", "rev-vdW-DF2": 0.26, "r²SCAN+rVV10": 0.28, "RPBE": 0.24}, {"member": "hexagonal MoSi₂(10-11)", "note": "In DFT a rough band between a minimum of the reactants and one of the products showed no saddle above both, so the top is the highest minimum on it. SiHI* moves an atom of the slab by 0.79 Å, so it doesn't simply lie on the face as that was cut.", "rev-vdW-DF2": 0.12, "r²SCAN+rVV10": 0.13, "optB88-vdW": 0.24, "RPBE": 0.0}, {"member": "tetragonal MoSi₂(110)", "note": "On the lowest proposed path DFT couldn't converge this step's saddle, so the barrier is only an estimate, which may be too high or too low. Further bonds part past its top.", "rev-vdW-DF2": 0.0, "r²SCAN+rVV10": 0.04, "optB88-vdW": 0.02, "RPBE": 0.06}, {"member": "tetragonal MoSi₂(112)", "note": "SiI* moves distant atoms of the slab by up to 0.43 Å, so its energy may include a change of the face itself. The top moves distant atoms of the slab by up to 0.41 Å, so its energy may include a change of the face itself.", "rev-vdW-DF2": 0.56, "r²SCAN+rVV10": 0.64, "optB88-vdW": 0.61, "RPBE": 0.59}, {"member": "tetragonal WSi₂(112)", "rev-vdW-DF2": 0.56, "r²SCAN+rVV10": 0.65, "optB88-vdW": 0.61, "RPBE": 0.58}, {"member": "δ-Ni₂Si(100)", "note": "SiI* is 0.16 eV higher in rev-vdW-DF2 in the lowest pose found with no bond past the usual limit.", "rev-vdW-DF2": 0.23, "r²SCAN+rVV10": 0.33, "optB88-vdW": 0.23, "RPBE": 0.26}]}]}